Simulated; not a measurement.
{"title": "Diffusion of Ta through CuAl₂, by Al vacancies", "series": ["Guests in CuAl₂, on the Al site", "Ta in intermetallic compounds, on a host atom's site"], "method": "Plane-wave PAW DFT in our DFT code, in a neutral periodic cell of the ideal crystal, of fixed size, at 0 K, with no zero-point energy or spin–orbit coupling. The learned potential PET-MAD-S 1.6 proposed starting structures, and gives none of the values. r²SCAN relaxed them with quicker settings: a 2×2×2 k-mesh, a smearing of 0.2 eV, coarser grids, larger cores for a host's late metals, and plane waves that fade out around 390 eV. r²SCAN's energies are single points at those structures, on a 6×6×5 mesh (interpolated from a coarser one) with that cutoff at 450 eV and a search for lower electronic and magnetic states, and are extrapolated from a smearing of 0.1 eV to none. PBEsol, RPBE and optB86b-vdW gave single points on the coarse mesh, with spin only where r²SCAN has moments and with those structures stretched to each one's own lattice, and take r²SCAN's correction for the mesh. Tantalum has 13 valence electrons.", "search": "The potential found 17 forms and tried 78 paths between them. r²SCAN then made 23 relaxations, screened the saddles that could matter by single points, and made 13 climbing-image elastic bands, from bent starts. No saddle's vibrations were calculated. The search allows one vacancy, within 5.6 Å of the guest, and at most one host atom on a wrong site, so it leaves out clusters of vacancies. This is diffusion through the perfect lattice, while in a real film grain boundaries are often much faster.", "definitions": "The migration barrier is the highest saddle of the lowest path found on which the guest can travel without end, over the defect's lowest form. The pair has to travel as a whole, so the vacancy must also get round the guest, or leave it and come back. A binding energy is positive where the two attract. The activation energies are the highest saddle over the lone guest on its site, with and without the cost of making the vacancy, and hold at low temperature while few guests are paired. But where a vacancy costs less than the binding energy, most guests on these sites are paired in equilibrium, so the one with equilibrium vacancies counts from the pair, and equals the migration barrier. Clusters aren't allowed for. A guest that prefers another sort of site has to pay that difference too. A removed host atom goes to a reservoir at either of two limits. Each is where the host meets that pure element (face-centred cubic Cu; face-centred cubic Al) or, if that comes first, where the other element's vacancies cost nothing. Each method has its own limits, which are named as in r²SCAN. These are outer bounds, which ignore antisites, the host's other compounds and any that the guest would form. A relaxation volume is by how much the defect would swell the crystal at a fixed shape (which the bulk modulus also assumes), and directions are on the conventional cell's three axes.", "known_errors": "Against measurements, the main method's activation energies with equilibrium vacancies, taken at a pure element's chemical potential or midway between the two and not at these records' narrower limits, were 51% off on average (2.25 eV, and at worst 101% too high, for Mo in MoSi₂) for 10 cases in TiC, ZrC, NbC, NiAl, MoSi₂, TiSi₂, CoSi₂ and TiN, and 9 were too high. That misses our mark for the values. The other functionals erred alike. The cell's size and the search's limits explain a part. The rest, which wasn't tested, is probably that real samples are off stoichiometry, and diffuse by clusters of defects or along boundaries. So diffusion in a real film may be many decades faster. The barrier wasn't checked apart from the other terms. In tests, a final mesh 1.6 times as dense moved 9 barriers by 0.01 eV on average (0.4% of their size, and 0.03 eV at most), and 21 vacancies' formation energies by 0.03 eV on average (1.4% of their size, and 0.13 eV at most). Cells of twice the size moved 14 barriers by 0.09 eV on average (3.0% of their size, and 0.39 eV at most), and 12 vacancies' formation energies by 0.07 eV on average (2.3% of their size, and 0.29 eV at most). VASP in our DFT code's place moved 7 barriers by 0.01 eV on average (0.3% of their size, and 0.02 eV at most), and 4 vacancies' formation energies by 0.01 eV on average (0.3% of their size, and 0.02 eV at most). The search can miss a lower path or form. Of 53 routes that a test searched again, twice as hard and with other potentials, 4 ended with a saddle or a resting form over 0.1 eV lower, and 2 with one that much higher, by up to 23% of the barrier. Binding energies are less sure in proportion. The denser mesh moved 7 of them by 0.03 eV on average (9% of their size, and 0.06 eV at most), and the larger cells moved 10 by 0.04 eV (10%, and 0.14 eV at most).", "host": {"name": "CuAl₂", "structure": "the θ phase", "space_group": "I4/mcm (140)", "r²SCAN lattice constants, Å": [6.001, 6.001, 4.801], "r²SCAN bulk modulus, GPa": 114, "supercell": "96 sites, at least 12 Å from their images", "formation energy, eV per atom": {"r²SCAN": -0.16, "PBEsol": -0.17, "RPBE": -0.15, "optB86b-vdW": -0.16}, "r²SCAN mean Bader charges, e": {"Cu": -2.1, "Al": 1.06}, "r²SCAN chemical potentials, in eV from the pure elements'": {"Cu-rich": {"Cu": 0.0, "Al": -0.24}, "Al-rich": {"Cu": -0.48, "Al": 0.0}}}, "values": {"migration barrier, eV": {"r²SCAN": 1.58, "PBEsol": 1.41, "RPBE": 1.34, "optB86b-vdW": 1.34}, "vacancy's formation energy, eV": {"against pure Al": {"r²SCAN": 1.32, "PBEsol": 1.5, "RPBE": 1.3, "optB86b-vdW": 1.39}, "Cu-rich": {"r²SCAN": 1.09, "PBEsol": 1.24, "RPBE": 1.07, "optB86b-vdW": 1.16}, "Al-rich": {"r²SCAN": 1.32, "PBEsol": 1.5, "RPBE": 1.3, "optB86b-vdW": 1.39}}, "activation energy with equilibrium vacancies, eV": {"Cu-rich": {"r²SCAN": 1.99, "PBEsol": 1.98, "RPBE": 1.81, "optB86b-vdW": 1.88}, "Al-rich": {"r²SCAN": 2.23, "PBEsol": 2.24, "RPBE": 2.04, "optB86b-vdW": 2.12}}, "binding energy of the lowest pair, eV": {"r²SCAN": 0.68, "PBEsol": 0.67, "RPBE": 0.6, "optB86b-vdW": 0.62}, "activation energy at a fixed concentration of vacancies, eV": {"r²SCAN": 0.9, "PBEsol": 0.74, "RPBE": 0.74, "optB86b-vdW": 0.72}, "r²SCAN binding energy of a pair 4.88 Å apart, partly with the quicker settings, eV": 0.06, "the path's highest hop that moves the guest": {"in which": "the guest moves 2.79 Å", "its top over the lowest pair, eV": {"r²SCAN": 1.58, "PBEsol": 1.41, "RPBE": 1.34, "optB86b-vdW": 1.34}}, "directions": "That barrier is for travel within the (1 1 0) plane or any equivalent. A vacancy that goes further than 5.6 Å from the guest wasn't tried, and might open more directions at that barrier.", "migration barrier in all three dimensions (an upper bound), eV": {"r²SCAN": 3.23, "PBEsol": 3.09, "RPBE": 2.76, "optB86b-vdW": 2.88}, "agreement": "r²SCAN, PBEsol, RPBE and optB86b-vdW put the migration barrier from 1.34 to 1.58 eV, a spread of 15% of r²SCAN's value."}, "rates": {"about": "Each is log₁₀ of a rate in s⁻¹, as ν exp(−E/kT) with that functional's energy. ν is 1.7 THz, the frequency in a sine-shaped well of the limiting hop's r²SCAN height, length and mass. That leaves out the entropy and the number of equivalent hops, which can add two or more decades, and an error of 0.1 eV is 0.75 decades at 400 °C.", "one pair's passages over the highest saddle": {"100 °C": {"r²SCAN": -9.1, "PBEsol": -6.9, "RPBE": -5.8, "optB86b-vdW": -5.9}, "400 °C": {"r²SCAN": 0.4, "PBEsol": 1.6, "RPBE": 2.2, "optB86b-vdW": 2.2}, "800 °C": {"r²SCAN": 4.8, "PBEsol": 5.6, "RPBE": 6.0, "optB86b-vdW": 5.9}}}, "the lowest form, in r²SCAN": {"form": "The guest lies off the sites, 1.12 Å from the nearest. Empty sites: Al (1.1 Å from the guest), Al (1.6 Å from the guest).", "guest's nearest atoms' distances, Å": {"Al": [2.81, 2.82, 2.82, 2.82, 2.94, 2.94, 3.34, 3.34], "Cu": [3.03, 3.03, 3.03, 3.03, 3.32, 3.32, 3.32, 3.32]}, "guest's Bader charge, e": 0.45, "guest's Bader volume, Å³": 20.7, "guest's moment, μB": 0.0, "relaxation volume, Å³": -11.7, "atoms around the guest (x y z from it, Å)": "Al -1.12 -0.79 -2.46; Al 0.79 1.12 2.46; Al 0.79 1.12 -2.46; Al -1.12 -0.79 2.46; Al 1.90 2.25 0.00; Al -2.25 -1.90 0.00; Cu 2.79 0.20 -1.18; Cu -0.20 -2.79 -1.18; Cu 2.79 0.20 1.18; Cu -0.20 -2.79 1.18; Cu -0.15 3.10 -1.18; Cu -0.15 3.10 1.18; Cu -3.10 0.15 -1.18; Cu -3.10 0.15 1.18; Al 1.74 -1.74 -2.25; Al 1.74 -1.74 2.25"}, "the highest saddle, in r²SCAN": {"on a hop in which": "the guest moves 2.79 Å", "guest's nearest atoms' distances, Å": {"Cu": [2.51, 2.51, 3.19, 3.19, 3.2, 3.2], "Al": [2.78, 2.78, 2.78, 2.78, 3.13, 3.15]}, "guest's Bader charge, e": 0.37, "guest's Bader volume, Å³": 20.3, "guest's moment, μB": 0.0, "relaxation volume, Å³": -4.9, "atoms around the guest (x y z from it, Å)": "Cu -1.78 -1.77 -0.01; Cu 1.77 1.78 -0.01; Al 0.47 -2.45 -1.22; Al 2.46 -0.47 -1.22; Al -2.46 0.47 1.20; Al -0.47 2.46 1.20; Al 2.06 -2.06 1.15; Al -2.07 2.07 -1.17; Cu -1.52 -1.56 2.33; Cu 1.56 1.52 2.33; Cu -1.57 -1.51 -2.35; Cu 1.51 1.57 -2.35; Al -0.42 0.42 3.29; Al 0.41 -0.41 -3.31"}, "path": {"about": "Energies here are r²SCAN's with the quicker settings, over form A, which is the lowest with the final ones. These hops can be repeated without end, and each round advances the guest by 2.4 Å along [0 0 1] on average.", "forms": {"A": {"energy, eV": 0.0, "form": "The guest lies off the sites, 1.12 Å from the nearest. Empty sites: Al (1.1 Å from the guest), Al (1.6 Å from the guest)."}, "B": {"energy, eV": 0.43, "form": "The guest lies off the sites, 0.8 Å from the nearest. Empty or shared sites: Al (0.8 Å from the guest), Al (1.9 Å from the guest), Al (4.2 Å from the guest). An atom of Al (2.7 Å from the guest) lies off the sites, 2.4 Å from an atom of Cu."}, "C": {"energy, eV": 0.58, "form": "The guest is on a site of Al, 0.2 Å from its centre. Empty site: Al (5.4 Å from the guest)."}, "D": {"energy, eV": 0.63, "form": "The guest is on a site of Al, 0.22 Å from its centre. Empty site: Al (4.8 Å from the guest)."}, "E": {"energy, eV": 0.72, "form": "The guest is on a site of Al, 0.1 Å from its centre. Empty site: Al (2.8 Å from the guest)."}}, "hops": [{"from": "A", "to": "B", "in which": "an atom of Al moves 2.01 Å", "top, eV": 0.52}, {"from": "B", "to": "C", "in which": "an atom of Al moves 2.62 Å", "top, eV": 1.07}, {"from": "C", "to": "D", "in which": "an atom of Al moves 2.7 Å", "top, eV": 1.15}, {"from": "D", "to": "E", "in which": "an atom of Al moves 2.68 Å", "top, eV": 1.31}, {"from": "E", "to": "E", "in which": "the guest moves 2.79 Å", "top, eV": 1.59}, {"from": "E", "to": "D", "in which": "an atom of Al moves 2.68 Å", "top, eV": 1.31}, {"from": "D", "to": "C", "in which": "an atom of Al moves 2.7 Å", "top, eV": 1.15}, {"from": "C", "to": "B", "in which": "an atom of Al moves 2.62 Å", "top, eV": 1.07}, {"from": "B", "to": "A", "in which": "an atom of Al moves 2.01 Å", "top, eV": 0.52}]}, "run_times": ["r²SCAN relaxation of the perfect supercell, in our DFT code (96 atoms): 31 s on 16 vCPUs (AMD EPYC).", "r²SCAN single points at the full cutoff, on the fine mesh with a search for lower electronic states, and on the coarse mesh, in our DFT code, 7 runs (95 to 96 atoms): 381 to 773 s each on 16 vCPUs (AMD EPYC).", "single points in PBEsol, RPBE, optB86b-vdW, in our DFT code, 4 runs (95 to 96 atoms): 53 to 772 s each on 8 vCPUs (AMD EPYC, Intel Xeon).", "relaxations of a reference crystal or molecule in each functional, in our DFT code, 8 runs (1 to 6 atoms): 5 to 119 s each on 8 vCPUs (AMD EPYC).", "a search for forms and paths with the learned potential PET-MAD-S 1.6, which only proposes structures (95 atoms): 696 s on 8 vCPUs (AMD EPYC).", "a stretch of the search for the lowest path, which is many r²SCAN relaxations and elastic bands, in our DFT code, 2 runs (95 atoms): 3 to 2,893 s each on 16 vCPUs (Intel Xeon).", "a search for single sites' forms with the learned potential PET-MAD-S 1.6, which only proposes structures, 2 runs (95 to 96 atoms): 66 to 171 s each on 4 vCPUs (AMD EPYC, Intel Xeon).", "r²SCAN relaxations of one site, in our DFT code, 2 runs (95 to 96 atoms): 47 to 87 s each on 8 vCPUs (AMD EPYC)."]}